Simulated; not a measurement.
{"formula": "Sr4Cu3Al", "space_group": "Pmm2", "property": "optical response and colour of a metal", "method": {"name": "r²SCAN", "program": "dft", "known_error": "In our tests on 21 metals, its reflectance near 633 nm missed the measured one by 4 percentage points in the median, but by 19 to 28 in copper, TiN and AuAl₂, and in an earlier test by 38 in VN."}, "notes": ["The spectrum is that of independent particles, without local fields or spin–orbit coupling. The free electrons' damping isn't calculated, but taken as 0.1 eV. The transitions between bands are smeared by 0.1 eV, and their lifetimes, which would smooth peaks and dips, are left out.", "A reflectance is a flat surface's at normal incidence, and the colour is that of its mirror reflection in daylight. They and ε are means over polarisations. The film is free-standing and has that mean ε, and the sunlight is AM1.5G. The sphere is far smaller than the wavelength, and a value for a range is a mean over photon energy.", "r²SCAN puts the filled d bands of Cu too high, so any transitions from them begin too low, in a true metal by some tenths of an eV.", "The lowest plasmon is taken as the first energy at which ε₁ rises through zero with an ε₂ under 2, or under 5 if that zero is sharp. The strongest peak of energy loss can lie far higher. Over 8 eV ε₁ often grazes zero, so the plasmon can be many eV wide, and another zero could have counted. Its energy hasn't been tested against measurement."], "structure": {"cell": {"a": 4.451, "b": 4.643, "c": 11.466}, "sites": [["Sr", "1a", 0, 0, 0], ["Sr", "1b", 0, 0.5, 0.4952], ["Sr", "1c", 0.5, 0, 0.7046], ["Sr", "1d", 0.5, 0.5, 0.22], ["Cu", "1a", 0, 0, 0.3107], ["Cu", "1b", 0, 0.5, 0.8062], ["Cu", "1c", 0.5, 0, 0.4058], ["Al", "1d", 0.5, 0.5, 0.9048]], "relaxed_in": "r²SCAN", "starting_structure": "a guess, made by putting other elements into a known structure and scaling its cell"}, "values": {"unscreened_plasma_energy_of_free_electrons_eV": 3.49, "least_unscreened_plasma_energy_over_polarisations_eV": 2.01, "polarisation_of_plasmon_and_onset": "along a", "lowest_plasmon_eV": 9.68, "interband_onset_eV": null, "reflectance_percent": {"450 nm": 49, "550 nm": 62, "633 nm": 61, "650 nm": 61}, "permittivity_at_633_nm": {"ε1": -6.2, "ε2": 9.5}, "interband_ε2": {"0.5 eV": 60, "0.75 eV": 36, "1 eV": 22, "1.25 eV": 20, "1.5 eV": 13, "2 eV": 9.4, "3 eV": 4.7, "5 eV": 2.7}, "plasmonic_quality_−ε1/ε2_at_633_nm": 0.65, "colour_CIELAB": {"L*": 82, "a*": -3, "b*": 10, "C*": 11}, "sunlight_absorbed_by_an_opaque_piece_percent": 36, "daylight_through_a_10_nm_film_percent": 46, "width_of_hyperbolic_range_eV": 0.0, "absorption_of_a_small_sphere_in_water_um2_per_um3": {"400 to 700 nm": 40, "700 to 1350 nm": 7.2}, "mean_interband_ε2_from_800_to_2500_nm": 27}, "ground_state": {"method": "r²SCAN", "program": "dft", "energy_above_hull_meV_per_atom": 88, "magnetic_order": "none"}, "notes_on_the_results": {"notes": ["The free electrons' plasma energy is 3.49 eV (4.4 along a, 3.6 along b and 2.0 along c). The plasmon is given for light polarised along a, where the crystal conducts best. With the transitions between bands, the lowest plasmon lies at 9.68 eV, where that polarisation's ε₁ rises through zero and ε₂, with the free electrons' part, is 0.67.", "For light polarised along a, the ε₂ of the transitions between bands is already over 1 at 0.3 eV, the lowest energy that is looked at, so no onset is given. A clear window, in which it stays under 1 just above the plasmon, is looked for only where the plasmon lies under 5 eV.", "At 633 nm, by axis, ε is −12 + 6.1i along a, −3.7 + 6.9i along b and −2.7 + 16i along c. Depending on the polarisation, it reflects 79% along a, 51% along b and 53% along c, a contrast of 28 points.", "Between 0.5 and 5 eV, a small sphere of it in water absorbs with its most prominent peak at 4.52 eV, where its cross-section for each volume is 113 μm² per μm³ and ε is −2.5 + 2.7i for the polarisation that absorbs most. The sphere's plasmon needs ε₁ near −3.5 and a small ε₂.", "From 2.93 eV to 3.21 eV, ε₁ is negative for one polarisation and positive for another, and that is the widest of several such stretches. But to count as hyperbolic it has to be larger in size than ε₂ in both, and no such range is 0.05 eV wide. Within that stretch it comes nearest at 3.04 eV, where ε is −2.9 + 3.3i along a, 0.56 + 4.9i along b and −3.0 + 6.2i along c."]}, "run_times": {"this_property": ["r²SCAN single point with independent-particle optics (8 atoms, 252 k-points, 126-point k-mesh for the optics, 136 bands, k·p interpolation between the k-points): 3.9 min on 4 vCPUs (AMD EPYC)."]}}